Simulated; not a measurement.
{"material": "amorphous SiO₂/largely crystalline HfO₂ with an oxide layer of 75% Ta and 25% Sc", "family": "dipole layers between amorphous silica and largely crystalline hafnia", "design": {"dopant": "Sc", "codopant": "Ta", "share": 75}, "added_cations_1e14_per_cm2": {"Sc": 1.81, "Ta": 5.44}, "method": "Learned potentials made this structure. NEP89 quenched the two films, and PET-MAD relaxed them, and then, with every mass set to 25 u, melted the middle of the stack at 5000 K, held it at 3200 K for 4.5 ps, cooled it to 1400 K in 9 ps and then to 100 K, and relaxed it. r²SCAN at 500 eV (PAW, Γ point, dipole correction) then relaxed it for up to 12 steps, towards 0.12 eV/Å. Atoms tagged 0 stayed where the potentials put them, and those tagged 2 moved as one body. The undoped stacks' and crystalline oxides' values were calculated beforehand in the DFT code, with the same PAW files. A threshold shift is the vacuum step of a blank, which is the same stack with a layer of HfO₂, less this stack's.", "check_against_measurements": "This method missed its check: for six elements, differences between mean shifts were 0.32 V off, where 0.25 was allowed and predicting no change gives 0.44. That supports a large change's direction, and not its size. The other quantities are unchecked. Measured with Sc alone, in other stacks: −0.05 V for a whole film of its oxide, with fixed charge taken out (Adachi et al., ECS Transactions 11(4), 157, 2007).", "limits": "There is no silicon channel, gate metal or fixed charge, and the layer was put at the interface by hand. The potentials have no explicit long-range electrostatics. PET-MAD's energies favour large dipoles more than r²SCAN's do, so it probably exaggerates differences between layers. The slab's free faces can set its gap. The melt's height is fixed by an assumed volume for each oxide, which the added thickness mostly repeats.", "note": "This is one small glass. Its step scatters from glass to glass by 0.6 to 1.2 V, depending on the layer, so only the mean of many is a prediction. A state's shares are as the DFT code divides it among the atoms, and another division would give other shares.", "zero_of_the_shifts": "The blank only adds HfO₂ to HfO₂, which should shift nothing, yet its vacuum step lies 0.26 ± 0.05 V from that of the stack with no layer, for an unknown cause. So the zero of these shifts is unsure by about that much, and those from the blank were mostly more negative than the measured ones. This layer's mean shift is negative from the blank and positive from the stack with no layer, so the calculation doesn't show which way it moves a threshold.", "threshold_shift_of_all_cells_V": {"mean": -0.075, "standard_error": 0.071, "cells": 124, "mean_from_the_stack_with_no_layer": 0.193}, "r2SCAN": {"vacuum_step_hafnia_less_silica_eV": -0.745, "slab_gap_eV": 3.662, "highest_filled_state_shares": {"O": 0.95, "Si": 0.0, "Hf": 0.05, "Sc": 0.0, "Ta": 0.0}, "lowest_empty_state_shares": {"O": 0.36, "Si": 0.01, "Hf": 0.05, "Sc": 0.0, "Ta": 0.59}, "threshold_shift_V": -0.029, "largest_force_left_eV_per_angstrom": 0.064, "dopants": {"Sc": {"effective_coordination_number": 4.88, "oxygen_bond_angstrom": 2.04, "share_of_its_oxygens_on_Si": 0.11, "share_of_its_oxygens_on_Hf": 0.78}, "Ta": {"effective_coordination_number": 4.49, "oxygen_bond_angstrom": 1.889, "share_of_its_oxygens_on_Si": 0.29, "share_of_its_oxygens_on_Hf": 0.5}}, "Si_O_Si_bridges": 44, "oxygens_on_one_Si": 8, "O_O_bonds": 0}, "structure_from_the_learned_potentials": {"cell_angstrom": [10.5, 10.5, 30.0], "elements": "O O O O O O Si O O O O Si O Si O O O O O O Si Si O O O Si O O Si Si O O Si O O O Si Si O O O Si O Si O Si O O O O O Si Si Si O O Si Si O Si O Si O Si O O O Si O O O Si O O O Hf O O O Hf Hf Hf O O O Hf Hf O O O O O O O O O O O Hf O O Hf O Hf O Hf O O Hf Hf O O Hf O O Hf Hf Hf O O O O O Hf Hf Hf O O O O O O Hf O O O Hf Hf O O Hf Hf O O O O Sc O Ta O O O O O Ta O O Ta O O Sc O O O Ta O O Ta Ta O", "tags": "10001101011011010100010001101011110100110100101110011000110110110010001012112222121121221212222111111221211221212112211222212111121221121112221211111111111111111111111111", "positions_angstrom": [[10.415, 5.362, 12.982], [0.661, 9.747, 8.388], [6.392, 0.08, 6.123], [7.056, 6.276, 8.013], [9.148, 1.381, 12.069], [6.618, 4.354, 9.882], [3.548, 4.322, 8.635], [1.267, 1.213, 12.799], [1.014, 5.761, 5.765], [2.016, 7.996, 9.474], [5.2, 8.381, 13.601], [2.032, 4.522, 6.064], [3.872, 7.032, 11.83], [6.542, 9.259, 10.147], [0.21, 8.219, 6.27], [8.609, 2.033, 9.649], [8.786, 9.761, 7.113], [3.678, 5.342, 9.867], [6.623, 9.384, 8.537], [3.448, 2.837, 9.282], [7.683, 5.137, 8.944], [4.366, 8.53, 12.23], [4.848, 4.446, 7.666], [6.923, 8.059, 6.188], [3.56, 4.6, 5.412], [0.672, 7.031, 9.563], [5.111, 4.581, 11.967], [0.083, 6.417, 8.177], [1.827, 9.635, 9.475], [8.781, 2.547, 8.137], [7.253, 7.867, 10.46], [2.506, 4.781, 12.215], [1.633, 10.142, 12.44], [3.147, 9.6, 12.561], [0.452, 0.403, 6.01], [0.411, 3.343, 11.454], [10.4, 6.648, 6.566], [6.131, 1.59, 6.69], [0.942, 5.774, 10.51], [9.127, 5.922, 15.401], [1.228, 3.154, 5.615], [0.923, 4.862, 11.843], [7.602, 1.926, 7.25], [0.953, 1.858, 6.576], [9.993, 7.942, 10.256], [5.069, 4.354, 6.059], [8.65, 5.783, 10.093], [5.117, 9.187, 10.924], [6.668, 2.336, 11.483], [2.431, 1.623, 7.186], [10.278, 2.245, 7.63], [10.473, 2.191, 12.475], [7.93, 1.445, 10.987], [3.51, 1.493, 8.378], [5.62, 2.829, 5.739], [5.017, 1.381, 7.844], [8.664, 7.226, 10.829], [6.525, 3.966, 11.468], [8.871, 6.285, 6.08], [3.802, 5.443, 11.493], [1.2, 10.042, 10.903], [7.275, 6.494, 6.421], [8.654, 7.247, 12.457], [0.001, 9.533, 14.897], [2.263, 4.556, 7.676], [8.531, 4.134, 8.006], [7.408, 10.452, 10.792], [10.399, 9.663, 6.942], [6.222, 5.468, 5.666], [3.064, 0.186, 9.187], [0.712, 9.292, 13.477], [7.186, 9.444, 7.002], [3.962, 9.169, 20.425], [4.157, 10.219, 24.576], [0.753, 9.232, 20.622], [9.408, 7.963, 20.371], [9.393, 2.572, 22.574], [7.653, 7.779, 24.53], [7.659, 10.222, 24.578], [5.904, 3.82, 24.158], [5.945, 2.876, 20.422], [7.656, 1.162, 23.053], [7.701, 1.431, 20.873], [5.983, 9.492, 18.961], [4.155, 2.526, 24.525], [0.574, 0.166, 19.26], [4.159, 6.406, 23.052], [9.406, 0.042, 22.764], [0.458, 2.849, 16.902], [4.154, 4.969, 24.584], [0.636, 6.717, 20.866], [2.399, 2.566, 22.573], [0.659, 4.966, 24.588], [9.401, 7.82, 22.572], [5.908, 0.043, 22.761], [7.654, 0.232, 17.019], [7.685, 3.932, 20.787], [5.97, 6.744, 19.038], [2.469, 2.614, 20.511], [7.709, 6.697, 20.963], [9.258, 4.204, 18.762], [5.909, 9.071, 24.15], [5.902, 2.57, 22.57], [4.386, 5.48, 19.014], [7.654, 4.971, 24.588], [9.375, 2.855, 20.407], [3.985, 5.543, 14.504], [0.649, 2.524, 24.528], [9.403, 3.821, 24.162], [5.944, 8.094, 20.45], [5.908, 5.29, 22.768], [4.232, 1.408, 20.926], [7.656, 6.409, 23.058], [4.109, 6.612, 20.888], [6.68, 8.187, 16.182], [2.41, 9.068, 24.151], [0.66, 6.403, 23.055], [7.714, 0.144, 19.211], [2.811, 4.408, 17.723], [2.415, 7.815, 22.566], [7.649, 2.528, 24.531], [4.163, 7.777, 24.524], [9.408, 5.294, 22.776], [2.344, 7.87, 20.507], [4.156, 1.157, 23.05], [0.622, 4.445, 18.088], [3.414, 7.966, 15.963], [5.967, 1.479, 18.988], [0.629, 1.456, 20.944], [0.665, 7.774, 24.522], [9.446, 1.427, 18.993], [2.408, 5.288, 22.765], [9.407, 9.073, 24.156], [2.18, 3.716, 15.125], [3.997, 3.909, 20.342], [0.657, 10.215, 24.581], [5.232, 7.011, 15.095], [4.348, 0.226, 19.194], [5.995, 4.222, 18.89], [2.404, 0.04, 22.762], [0.655, 1.156, 23.055], [2.405, 3.82, 24.158], [2.434, 1.238, 19.027], [5.909, 7.819, 22.566], [0.434, 8.404, 15.984], [10.22, 2.776, 13.992], [7.614, 5.403, 19.358], [9.466, 9.414, 18.782], [8.536, 5.756, 13.604], [2.833, 6.963, 18.678], [5.902, 0.343, 14.657], [0.24, 0.462, 15.558], [8.879, 9.31, 14.747], [8.919, 6.873, 18.669], [3.748, 4.441, 15.975], [2.714, 1.151, 14.991], [6.789, 6.128, 14.272], [2.044, 7.834, 17.136], [1.879, 9.35, 18.183], [0.726, 6.309, 17.273], [9.387, 7.202, 16.806], [0.952, 3.82, 19.951], [7.747, 9.197, 20.673], [7.752, 4.425, 12.437], [7.244, 9.799, 15.563], [4.295, 0.172, 17.116], [4.818, 5.774, 16.87], [1.004, 2.231, 15.259], [4.433, 1.095, 15.599], [4.866, 2.881, 15.909]]}, "structure_after_r2SCAN": {"cell_angstrom": [10.5, 10.5, 30.0], "elements": "O O O O O O Si O O O O Si O Si O O O O O O Si Si O O O Si O O Si Si O O Si O O O Si Si O O O Si O Si O Si O O O O O Si Si Si O O Si Si O Si O Si O Si O O O Si O O O Si O O O Hf O O O Hf Hf Hf O O O Hf Hf O O O O O O O O O O O Hf O O Hf O Hf O Hf O O Hf Hf O O Hf O O Hf Hf Hf O O O O O Hf Hf Hf O O O O O O Hf O O O Hf Hf O O Hf Hf O O O O Sc O Ta O O O O O Ta O O Ta O O Sc O O O Ta O O Ta Ta O", "tags": "10001101011011010100010001101011110100110100101110011000110110110010001012112222121121221212222111111221211221212112211222212111121221121112221211111111111111111111111111", "positions_angstrom": [[10.54, 5.308, 12.871], [0.661, 9.747, 8.388], [6.392, 0.08, 6.123], [7.056, 6.276, 8.013], [9.269, 1.389, 12.086], [6.653, 4.318, 9.885], [3.548, 4.322, 8.635], [1.415, 1.116, 12.817], [1.014, 5.761, 5.765], [2.065, 7.969, 9.411], [5.386, 8.327, 13.523], [2.032, 4.522, 6.064], [3.992, 7.003, 11.788], [6.651, 9.256, 10.144], [0.21, 8.219, 6.27], [8.66, 2.042, 9.656], [8.786, 9.761, 7.113], [3.759, 5.334, 9.856], [6.623, 9.384, 8.537], [3.448, 2.837, 9.282], [7.683, 5.137, 8.944], [4.504, 8.489, 12.193], [4.848, 4.446, 7.666], [6.923, 8.059, 6.188], [3.56, 4.6, 5.412], [0.747, 6.975, 9.55], [5.209, 4.546, 11.975], [0.083, 6.417, 8.177], [1.852, 9.606, 9.446], [8.781, 2.547, 8.137], [7.38, 7.874, 10.445], [2.621, 4.759, 12.196], [1.761, 10.051, 12.407], [3.278, 9.538, 12.513], [0.452, 0.403, 6.01], [0.597, 3.239, 11.429], [10.4, 6.648, 6.566], [6.131, 1.59, 6.69], [1.061, 5.663, 10.408], [9.385, 5.749, 15.358], [1.228, 3.154, 5.615], [1.06, 4.782, 11.763], [7.602, 1.926, 7.25], [0.953, 1.858, 6.576], [10.111, 7.857, 10.327], [5.069, 4.354, 6.059], [8.681, 5.754, 10.083], [5.225, 9.177, 10.894], [6.749, 2.286, 11.502], [2.431, 1.623, 7.186], [10.278, 2.245, 7.63], [10.636, 2.136, 12.499], [8.04, 1.427, 11.009], [3.51, 1.493, 8.378], [5.62, 2.829, 5.739], [5.017, 1.381, 7.844], [8.747, 7.175, 10.854], [6.612, 3.916, 11.47], [8.871, 6.285, 6.08], [3.915, 5.418, 11.48], [1.26, 9.989, 10.892], [7.275, 6.494, 6.421], [8.731, 7.169, 12.476], [0.282, 9.354, 14.888], [2.263, 4.556, 7.676], [8.531, 4.134, 8.006], [7.546, 10.428, 10.786], [10.399, 9.663, 6.942], [6.222, 5.468, 5.666], [3.064, 0.186, 9.187], [0.855, 9.148, 13.4], [7.186, 9.444, 7.002], [4.461, 9.114, 20.345], [4.715, 10.175, 24.557], [1.333, 9.165, 20.576], [9.937, 7.911, 20.349], [9.951, 2.528, 22.556], [8.211, 7.735, 24.512], [8.217, 10.177, 24.56], [6.462, 3.776, 24.14], [6.479, 2.842, 20.403], [8.214, 1.117, 23.035], [8.252, 1.392, 20.868], [6.516, 9.453, 18.966], [4.712, 2.482, 24.507], [1.104, 0.123, 19.247], [4.717, 6.362, 23.034], [9.964, -0.002, 22.746], [0.935, 2.646, 16.872], [4.712, 4.925, 24.565], [1.171, 6.651, 20.85], [2.957, 2.522, 22.555], [1.217, 4.922, 24.57], [9.959, 7.776, 22.554], [6.466, -0.001, 22.743], [8.11, 0.129, 17.046], [8.22, 3.891, 20.757], [6.484, 6.703, 18.979], [3.005, 2.548, 20.494], [8.249, 6.643, 20.929], [9.773, 4.154, 18.723], [6.467, 9.027, 24.132], [6.46, 2.525, 22.552], [4.917, 5.43, 18.94], [8.212, 4.926, 24.569], [9.907, 2.808, 20.392], [4.126, 5.598, 14.514], [1.207, 2.48, 24.51], [9.961, 3.776, 24.144], [6.463, 8.031, 20.42], [6.466, 5.246, 22.75], [4.781, 1.366, 20.906], [8.214, 6.365, 23.04], [4.666, 6.556, 20.849], [6.779, 8.218, 16.196], [2.968, 9.024, 24.132], [1.218, 6.359, 23.037], [8.257, 0.088, 19.22], [3.259, 4.283, 17.657], [2.973, 7.771, 22.548], [8.207, 2.483, 24.512], [4.721, 7.732, 24.505], [9.965, 5.25, 22.757], [2.883, 7.786, 20.504], [4.714, 1.113, 23.032], [1.118, 4.29, 18.015], [3.81, 8.034, 15.945], [6.519, 1.449, 18.982], [1.177, 1.401, 20.932], [1.222, 7.73, 24.504], [9.982, 1.394, 18.978], [2.966, 5.244, 22.747], [9.965, 9.028, 24.137], [2.555, 3.539, 15.042], [4.508, 3.857, 20.259], [1.215, 10.171, 24.563], [5.467, 7.013, 15.069], [4.905, 0.2, 19.166], [6.524, 4.186, 18.856], [2.962, -0.004, 22.744], [1.213, 1.112, 23.037], [2.963, 3.775, 24.14], [2.978, 1.164, 19.016], [6.467, 7.774, 22.548], [0.88, 8.248, 15.91], [10.492, 2.73, 14.018], [8.145, 5.358, 19.319], [9.989, 9.387, 18.827], [8.703, 5.646, 13.588], [3.299, 6.905, 18.637], [6.339, 0.296, 14.594], [0.489, 0.324, 15.46], [9.187, 8.963, 14.904], [9.426, 6.856, 18.614], [4.091, 4.357, 15.892], [3.049, 0.955, 14.949], [6.999, 6.045, 14.292], [2.466, 7.767, 17.112], [2.263, 9.334, 18.026], [1.199, 6.157, 17.188], [9.881, 7.015, 16.72], [1.478, 3.727, 19.884], [8.27, 9.136, 20.671], [7.864, 4.354, 12.415], [7.578, 9.724, 15.613], [4.842, 0.24, 17.076], [5.22, 5.672, 16.794], [1.361, 2.061, 15.181], [4.816, 1.022, 15.476], [5.232, 2.828, 15.677]]}, "run_times": ["melt and quench of 2 cells with the learned potential PET-MAD, 64 runs (170 atoms): 2,195 to 5,505 s each on 4 vCPUs (AMD EPYC, Intel Xeon).", "r²SCAN relaxation, 126 runs (170 atoms): 146 to 971 s each on 16 vCPUs (AMD EPYC, Intel Xeon).", "HSE06 single point, 4 runs (170 atoms): 446 to 531 s each on 16 vCPUs (AMD EPYC)."]}